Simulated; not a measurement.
{"formula": "AgAlSe2", "space_group": "I-42d", "property": "Seebeck coefficient against doping and temperature", "of": {"carriers": "holes"}, "method": {"name": "Boltzmann equation at a constant relaxation time, on HSE06's bands with spin–orbit coupling, as our own script fitted them to its levels and r²SCAN's", "program": "The DFT code and BoltzTraP2 26.3.1", "known_error": "In our only tests with gaps over 1 eV in r²SCAN, on three oxides and TiCoSb, whose gaps reach 2.2 eV, it fell short of all 14 measured coefficients, typically by a third."}, "notes": ["BoltzTraP2 interpolated the bands from 226 k-points that symmetry leaves distinct, and misses further points near the edges by about 1 meV.", "Each mass is that of one parabolic band with as many holes and the same conductivity or Seebeck coefficient.", "The values without an axis are for grains of all orientations side by side.", "While one sign of carrier conducts, the coefficient depends on how the relaxation time changes with energy, and not on its length. The second set of values has scattering in proportion to the density of states, which in doped crystals missed measurements by more, nearly always falling short, and sometimes had the wrong sign.", "Doping only moves the Fermi level in the static crystal's bands, which is crude at 10²¹ per cm³. Phonon drag and polarons are left out, and whether the crystal can be so doped or so heated isn't calculated.", "The remaining notes are on the crystal's structure and ground state.", "r²SCAN puts Cu's and Ag's filled d levels too high, so such a compound's gap is typically 0.6 to 1.1 eV too narrow, and can close."], "caution": "Some of these results are doubtful; see the notes after them.", "values": {"net_doping_per_cm3": [1e+18, 1e+19, 1e+20, 1e+21], "seebeck_coefficient_microvolt_per_K": {"300 K": [537, 345, 192, 96], "600 K": [702, 504, 314, 152], "900 K": [766, 568, 372, 186]}, "seebeck_coefficient_with_scattering_by_density_of_states_microvolt_per_K": {"300 K": [412, 220, 67, 9], "600 K": [561, 364, 178, 57], "900 K": [651, 453, 260, 104]}, "seebeck_coefficient_by_axis_microvolt_per_K": {"a": {"300 K": [563, 370, 206, 100], "600 K": [714, 516, 324, 156], "900 K": [773, 574, 378, 190]}, "c": {"300 K": [501, 311, 166, 87], "600 K": [677, 480, 293, 141], "900 K": [750, 552, 357, 176]}}, "conductivity_over_relaxation_time_1e18_per_ohm_m_s": {"300 K": [0.031, 0.3, 2.6, 19], "600 K": [0.02, 0.2, 1.9, 16], "900 K": [0.015, 0.15, 1.5, 13]}, "conductivity_over_relaxation_time_by_axis_1e18_per_ohm_m_s": {"a": {"300 K": [0.026, 0.26, 2.5, 20], "600 K": [0.02, 0.2, 2.0, 17], "900 K": [0.016, 0.16, 1.6, 14]}, "c": {"300 K": [0.039, 0.37, 2.8, 16], "600 K": [0.02, 0.2, 1.8, 13], "900 K": [0.014, 0.14, 1.3, 11]}}, "fermi_level_below_the_valence_band_top_eV": {"300 K": [-0.09, -0.03, 0.05, 0.15], "600 K": [-0.27, -0.15, -0.02, 0.12], "900 K": [-0.48, -0.3, -0.12, 0.08]}, "conductivity_mass_in_electron_masses": {"300 K": [0.92, 0.94, 1.1, 1.5], "600 K": [1.4, 1.4, 1.5, 1.8], "900 K": [1.8, 1.9, 1.9, 2.1]}, "seebeck_mass_in_electron_masses": {"300 K": [1.4, 1.5, 1.9, 3.4], "600 K": [2.5, 2.5, 2.7, 3.1], "900 K": [2.8, 2.8, 2.8, 2.8]}, "highest_power_factor_over_relaxation_time_1e10_W_per_m_K2_s": {"300 K": 17, "600 K": 36, "900 K": 45}, "doping_at_that_power_factor_per_cm3": {"300 K": 1e+21, "600 K": 1e+21, "900 K": 1e+21}, "seebeck_coefficient_at_that_power_factor_microvolt_per_K": {"300 K": 96, "600 K": 154, "900 K": 186}, "with_a_coefficient_of_at_least_100_microvolt_per_K": {"highest_power_factor_over_relaxation_time_1e10_W_per_m_K2_s": {"300 K": 17}, "doping_at_that_power_factor_per_cm3": {"300 K": 9e+20}, "seebeck_coefficient_at_that_power_factor_microvolt_per_K": {"300 K": 101}}, "gap_of_these_bands_eV": 2.27}, "structure": {"cell": {"a": 6.001, "c": 10.935}, "sites": [["Ag", "4a", 0, 0, 0], ["Al", "4b", 0, 0, 0.5], ["Se", "8d", 0.2875, 0.25, 0.125]], "relaxed_in": "r²SCAN", "starting_structure": "a measured one from the Crystallography Open Database"}, "ground_state": {"method": "r²SCAN", "program": "dft", "energy_above_hull_meV_per_atom": 0, "magnetic_order": "none"}, "notes_on_the_results": {"notes": ["The bands are r²SCAN's, corrected by a fit to HSE06's own levels at 45 k-points. Near the edges the fit misses a point that is left out of it by about 2 meV, on average.", "The bands have a gap of 2.27 eV, against a gap of 1.75 eV in r²SCAN with spin–orbit coupling.", "Within 0.3 eV of their top, the valence bands have maxima at Γ (one valley), at a point near k = (0.56, 0, 0) (4 valleys, with one spin, 0.14 eV lower), at a point near k = (0.58, 0, 0) (4 valleys, with one spin, 0.17 eV lower) and at Γ (one valley, 0.22 eV lower). Here k is in the reciprocal axes of the conventional cell. Valleys with a barrier of under 15 meV between them count as one. Where the coupling parts the spins, a valley that is named for a point may lie beside it.", "The highest power factor is sought among the dopings of 10¹⁷ to 10²¹ per cm³ that give the coefficient the carriers' own sign, and leave the Fermi level within 0.5 eV of the gap. At 300 and 900 K it is still rising at one of those limits. At 300 K its coefficient is under 100 μV/K in size, so the carriers' own conduction of heat would leave a poor thermoelectric."]}, "run_times": {"this_property": ["r²SCAN+SOC single point with band energies, 3 runs (8 atoms, 75 k-points): from 18 s (bands at 27 k-points) to 55 s (bands at 108 k-points) on 16 vCPUs, summing to 1.9 min.", "r²SCAN+SOC single point with band energies, 4 runs (8 atoms, 75 k-points): from 32 s (bands at 4 k-points) to 45 s (bands at 12 k-points) on 4 vCPUs (AMD EPYC), summing to 2.5 min.", "Gaussian-process model of a hybrid's correction to the bands, 3 runs: 1 to 2 s each on 4 vCPUs (AMD EPYC), summing to 5 s.", "HSE06+SOC single point with band energies, 2 runs (8 atoms, 16 k-points, light settings): 4.2 min (bands at 22 k-points) and 6.8 min (bands at 18 k-points) on 16 vCPUs (AMD EPYC).", "BoltzTraP2, band interpolation and Boltzmann transport (8 atoms, 12 bands, 226 irreducible k-points): 9 s on 4 vCPUs (AMD EPYC).", "BoltzTraP2, band interpolation and search for valleys (8 atoms, 12 bands, 226 irreducible k-points): 8 s on 4 vCPUs (AMD EPYC).", "Together these used 3.6 vCPU-hours."]}}